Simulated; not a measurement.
{"formula": "Mn2Au8Zn", "space_group": "C2/m", "property": "Mössbauer parameters", "of": {"nucleus": "197Au"}, "method": {"name": "r²SCAN", "program": "dft", "known_error": "Those of linear gold(I) were 11 to 38% too small, and those of square-planar gold(III) up to 1.9 mm/s off, most of all where the measured one is near zero. These runs use the DFT code's usual PAW data, as the ground state did."}, "notes": ["The hyperfine field rests on the calculated magnetic order, leaves out its orbital and dipolar parts, which can be as large, and isn't given as a value. It has hardly been tested at this nucleus, and may be several times off.", "Spin–orbit coupling is left out, which can move the gradients at and beside Au. In our tests it moved some heavy elements' by next to nothing, and Bi's in Bi₂Se₃ by over half.", "The gradients are those of the magnetic state, whose order, uneven filling of the orbitals or slight distortion can give a site a gradient or an asymmetry that the structure's symmetry forbids.", "Where the asymmetry is near 1, the signs and Vzz's axis say little.", "The remaining notes are on the crystal's structure and ground state.", "r²SCAN can give a metal moments that are too large, or that the real one lacks, and can choose the wrong order."], "caution": "Some of these results are doubtful; see the notes after them.", "structure": {"cell": {"a": 14.489, "b": 4.117, "c": 6.529, "beta": 108.09}, "sites": [["Mn", "4i", 0.2769, 0, 0.3575], ["Au", "4i", 0.0982, 0, 0.4439], ["Au", "4i", 0.179, 0, 0.9093], ["Au", "4i", 0.3593, 0, 0.8124], ["Au", "4i", 0.456, 0, 0.2722], ["Zn", "2a", 0, 0, 0]], "relaxed_in": "r²SCAN", "starting_structure": "a calculated one from the Alexandria database"}, "values": {"sites": {"Au1": {"isomer_shift_mm_per_s": null, "quadrupole_splitting_mm_per_s": 0.73, "Vzz_1e21_V_per_m2": 6.72, "asymmetry": 0.4, "Vzz_axis": "at 51° to its shortest bond (to Mn)", "contact_hyperfine_field_T": null}, "Au2": {"isomer_shift_mm_per_s": null, "quadrupole_splitting_mm_per_s": 0.34, "Vzz_1e21_V_per_m2": 2.91, "asymmetry": 0.86, "Vzz_axis": "towards a neighbouring Au", "contact_hyperfine_field_T": null}, "Au3": {"isomer_shift_mm_per_s": null, "quadrupole_splitting_mm_per_s": -1.23, "Vzz_1e21_V_per_m2": -10.8, "asymmetry": 0.7, "Vzz_axis": "at 82° to its shortest bond (to Mn)", "contact_hyperfine_field_T": null}, "Au4": {"isomer_shift_mm_per_s": null, "quadrupole_splitting_mm_per_s": -0.59, "Vzz_1e21_V_per_m2": -5.4, "asymmetry": 0.41, "Vzz_axis": "at 56° to its shortest bond (to Mn)", "contact_hyperfine_field_T": null}}}, "ground_state": {"method": "r²SCAN", "program": "dft", "energy_above_hull_meV_per_atom": 26, "magnetic_order": "antiferromagnetic"}, "notes_on_the_results": {"notes": ["The parameters are for atoms at rest. Velocities are for the γ ray of 77.3 keV. The splitting has the sign of eQVzz, for the ground level's tabulated quadrupole moment Q of +547 mb (Stone, IAEA, INDC(NDS)-0833, 2021). A site's number counts its element's sites in the structure's order.", "At Au1 the isomer shift comes out as +1.40 mm/s.", "At Au1 the calculation gives a contact hyperfine field of size 31.4 T.", "At Au2 the isomer shift comes out as +0.81 mm/s.", "At Au2, a coarser mesh of k-points changes the quadrupole splitting by 0.02 mm/s.", "At Au2 the calculation gives a contact hyperfine field of size 18.7 T.", "At Au3 the isomer shift comes out as +1.22 mm/s.", "At Au3 the calculation gives a contact hyperfine field of size 37.7 T.", "At Au4 the isomer shift comes out as +0.48 mm/s.", "At Au4 the calculation gives a contact hyperfine field of size 18.8 T.", "By Löwdin's projections in the DFT code, Au1's d orbitals hold 9.75 electrons, and dxy + dx²−y² − (dxz + dyz)/2 − dz² is 0.00, with z along the axis of Vzz; Au3's d orbitals hold 9.75 electrons, and dxy + dx²−y² − (dxz + dyz)/2 − dz² is 0.00, with z along the axis of Vzz; Au4's d orbitals hold 9.77 electrons, and dxy + dx²−y² − (dxz + dyz)/2 − dz² is +0.01, with z along the axis of Vzz. These counts move charge from anions to cations, so they compare only between sites with like neighbours, and to about 0.03 electron. A positive imbalance makes Vzz more positive, but uneven p orbitals, which aren't counted, often outweigh it.", "The isomer shift is against a source in Pt, from the density at the nucleus by a straight line that is fitted to the measured shifts of 12 sites. It misses those by nearly a fifth of their range, so the shift isn't given as a value."]}, "run_times": {"this_property": ["r²SCAN single point with electric field gradients (11 atoms, 1,152 k-points, spin-polarised): 6.1 min on 16 vCPUs (Intel Xeon).", "r²SCAN single point with electric field gradients on a coarser k-mesh as a check (11 atoms, 512 k-points, spin-polarised): 77 s on 16 vCPUs (Intel Xeon).", "r²SCAN single point (11 atoms, 512 k-points, spin-polarised): 1.8 min on 16 vCPUs (AMD EPYC).", "Together these used 2.4 vCPU-hours."]}}